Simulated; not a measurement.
{"formula": "HgCd2Te2Se", "space_group": "Cmc2_1", "property": "surface energy and band edges", "of": {"face": "(1 1 0)", "termination": "HgCdTeSe, with Cd at 2.15 Å beneath it as cut"}, "method": {"name": "r²SCAN+rVV10 on a slab, with HSE06 for the band edges that are marked so", "program": "dft", "known_error": "In our tests on ten faces, ionisation energies were on average 0.4 eV off in HSE06 and 0.8 in r²SCAN, and up to 1.1 and 1.7 too low (MgO), and seven faces' affinities 0.3 and 0.4 eV off on average, and up to 0.9 and 1.2; the surface energy is untested."}, "notes": ["The cut breaks 3.5 Cd–Te (2.82 Å) and 3.5 Hg–Se (2.70 Å) bonds per nm², for the two new faces together.", "The slab is bare and stoichiometric. A learned potential (PET-OMat) chose its cut and starting positions, from which r²SCAN+rVV10 relaxed it, with its middle held. A reconstruction may have been missed.", "The remaining notes are on the crystal's structure and ground state.", "Without spin–orbit coupling, a narrow gap in r²SCAN+rVV10 of a compound of Sb, Te, Hg or Tl can be too wide as well as too narrow.", "With spin–orbit coupling a gap in r²SCAN+rVV10 is usually too narrow, so it needn't be nearer the real one than the gap without."], "structure": {"cell": {"a": 13.528, "b": 7.801, "c": 7.404}, "sites": [["Hg", "4a", 0, 0.1631, 0], ["Cd", "8b", 0.158, 0.3232, 0.4751], ["Te", "8b", 0.1656, 0.3336, 0.8561], ["Se", "4a", 0, 0.1575, 0.361]], "relaxed_in": "r²SCAN+rVV10", "starting_structure": "a calculated one from the Alexandria database", "slab": {"atoms": 36, "thickness_A": 20.3, "surface_cell": {"a": 7.4, "b": 7.81, "gamma": 90.0}}}, "values": {"surface_energy_J_per_m2": 0.3, "ionisation_energy_eV": 5.46, "electron_affinity_eV": 4.87, "ionisation_energy_hse06_eV": 5.69, "electron_affinity_hse06_eV": 4.68, "gap_at_face_eV": 0.59, "tensile_surface_stress_averaged_over_directions_N_per_m": 0.2, "outer_atoms_move_out_from_slab_middle_A": {"Te": 0.23, "Cd": -0.57, "Hg": -0.52, "Se": 0.09}}, "ground_state": {"method": "r²SCAN+rVV10", "program": "dft", "energy_above_hull_meV_per_atom": 35, "magnetic_order": "none"}, "notes_on_the_results": {"notes": ["The values leave out spin–orbit coupling, which takes the crystal's gap from 0.59 to 0.40 eV, and can move both band edges."]}, "run_times": {"this_property": ["The learned potential PET-OMat, first guess at the structure, which DFT may not use (12 atoms): 9 s on 4 vCPUs (AMD EPYC).", "The learned potential PET-OMat, screening and relaxations of candidate slabs, 3 runs (at most 128 atoms): from 51 s (1 face) to 4.1 min (12 faces) on 16 vCPUs (AMD EPYC), summing to 5.9 min.", "r²SCAN+rVV10 relaxation in a fixed cell, 8 runs (cell with vacuum): from 23 s (24 atoms, 9 k-points, 4 steps) to 86 s (60 atoms, 6 k-points, 7 steps) on 16 vCPUs, summing to 6.3 min.", "r²SCAN+rVV10 single point, 12 runs (cell with vacuum): from 16 s (24 atoms, 9 k-points) to 80 s (60 atoms, 12 k-points) on 16 vCPUs (AMD EPYC), summing to 7.3 min.", "r²SCAN+rVV10 single point, 4 runs: from 35 s (24 atoms, 9 k-points, cell with vacuum) to 71 s (12 atoms, 80 k-points) on 4 vCPUs, summing to 3.8 min.", "r²SCAN+rVV10 single point with band energies, 4 runs (cell with vacuum): from 77 s (36 atoms, 16 k-points, bands at 16 k-points) to 3.5 min (60 atoms, 12 k-points, bands at 14 k-points) on 16 vCPUs (AMD EPYC), summing to 7.5 min.", "r²SCAN+rVV10 single point with band energies, 2 runs (12 atoms, bands at 1 k-point): 30 s (36 k-points) and 42 s (60 k-points) on 4 vCPUs (Intel Xeon).", "HSE06 single point (12 atoms, 36 k-points): 22 s on 16 vCPUs (AMD EPYC).", "HSE06 single point, 4 runs (cell with vacuum): from 1.7 min (24 atoms, 9 k-points) to 5.3 min (36 atoms, 6 k-points) on 16 vCPUs (AMD EPYC), summing to 11 min.", "Together these used 11 vCPU-hours.", "These runs were for 4 cuts of its faces together."]}}